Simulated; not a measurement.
{"formula": "Ti6InAl5", "space_group": "Immm", "property": "relaxed structure and formation energy", "method": {"name": "r²SCAN", "program": "dft", "known_error": "On alloys and other crystals with few anions or none in our tests, it missed measured formation enthalpies by 0.05 eV per atom and volumes by 1.5% on average. Its competing phases and elements may have used any of our builds. Put on one zero, their energies agreed within 0.13 meV per atom in nine of ten, but about one magnetic run in fifty ended in another state."}, "notes": ["A learned potential took the relaxation's first steps, and DFT finished it. No distortion of lower symmetry was looked for, except any that an order of spins or orbitals brings, so the crystal may be unstable against one.", "The hull is built from a list of measured and predicted phases of these elements, in the same method. Most of those were relaxed by a learned potential and then loosely by DFT, which in a few left the potential's cell as it was.", "In our tests the cohesive energies of 22 transition metals missed by 0.4 eV per atom on average, and a compound carries its elements' errors in proportion.", "The states at the Fermi level are averaged over about 0.1 eV.", "A label such as Ti1 counts that element's sites, in the structure's order.", "The formation energy is relative to ω-Ti (lower in r²SCAN than its usual form), tetragonal In and fcc Al.", "Our list of phases has no other structure of this formula, so none was compared."], "caution": "Some of these results are doubtful; see the notes after them.", "values": {"formation_energy_eV_per_atom": -0.409, "energy_above_hull_meV_per_atom": 5, "cohesive_energy_eV_per_atom": 4.45, "band_gap_eV": 0.0, "states_at_fermi_level_per_eV_per_atom": 0.71, "unenhanced_sommerfeld_coefficient_mJ_per_K2_per_mol_of_atoms": 1.68, "density_g_per_cm3": 4.49, "volume_Å3_per_atom": 16.55, "magnetic_order": "antiferromagnetic", "kind_of_order_is_decided_in_this_method": false, "net_moment_μB_per_formula_unit": 0.0, "dimensions_of_bonding": 3, "is_polar": false, "nearest_neighbours_Å": {"Al–Al": 2.79, "Ti–Al": 2.79, "In–Al": 2.85}, "neighbours": {"Ti1": "6 Al (2 at 2.80, 2 at 2.82 and 2 at 2.97 Å), 4 Ti at 2.85 Å and 2 In at 2.96 Å [cuboctahedron]", "Ti2": "7 Al at 2.79 to 2.93 Å, 4 Ti (2 at 2.81 and 2 at 2.85 Å) and 1 In at 2.94 Å [cuboctahedron]", "In": "4 Al at 2.85 Å and 8 Ti (4 at 2.94 and 4 at 2.96 Å) [cuboctahedron]", "Al1": "8 Ti (4 at 2.80 and 4 at 2.84 Å) and 4 Al at 2.86 Å [cuboctahedron]", "Al2": "8 Ti (2 at 2.79, 4 at 2.93 and 2 at 2.97 Å), 2 Al at 2.79 Å and 2 In at 2.85 Å [cuboctahedron]", "Al3": "4 Al (2 at 2.79 and 2 at 2.86 Å) and 8 Ti (6 at 2.82 and 2 at 2.89 Å) [cuboctahedron]"}, "lowest_mixture_of_other_formulas": [{"formula": "TiAl", "space_group": "P4/mmm", "share_of_atoms": 0.667, "formation_energy_eV_per_atom": -0.444, "structure_is_from": "the Materials Project"}, {"formula": "Ti2InAl", "space_group": "P4/mmm", "share_of_atoms": 0.333, "formation_energy_eV_per_atom": -0.354, "structure_is_from": "OQMD"}], "energy_above_that_mixture_meV_per_atom": 5}, "structure": {"cell": {"a": 4.01, "b": 8.248, "c": 12.012}, "sites": [["Ti", "4g", 0, 0.2634, 0], ["Ti", "8l", 0, 0.241, 0.3316], ["In", "2b", 0, 0.5, 0.5], ["Al", "2c", 0.5, 0.5, 0], ["Al", "4i", 0, 0, 0.1686], ["Al", "4j", 0.5, 0, 0.3305]], "relaxed_in": "r²SCAN", "before_relaxation": {"source": "a guess, made by putting other elements into another crystal's structure, and relaxing or resizing it with learned potentials", "space_group": "Immm", "cell": {"a": 3.992, "b": 8.332, "c": 11.97}, "sites": [["Ti", "4g", 0, 0.2576, 0], ["Ti", "8l", 0, 0.2464, 0.332], ["In", "2b", 0, 0.5, 0.5], ["Al", "2c", 0.5, 0.5, 0], ["Al", "4i", 0, 0, 0.1705], ["Al", "4j", 0.5, 0, 0.3325]]}}, "notes_on_the_results": {"notes": ["The relaxed crystal is itself among the listed phases, one built by analogy with a form of Ti₆Zn₅In.", "The magnetic order is undecided, since the lowest states are too close to rank with confidence. Only some starts reach its moments, and DFT often gives such a metal moments that the real one lacks, so this one's may not be real."]}, "run_times": {"relaxation_and_ground_state": ["The learned potential PET-MAD, first guess at the structure, which DFT may not use (12 atoms): 11 s on 4 vCPUs (AMD EPYC).", "r²SCAN single point, 4 runs (12 atoms): from 12 s (288 k-points, light settings) to 28 s (48 k-points, spin-polarised) on 4 vCPUs (AMD EPYC), summing to 71 s.", "r²SCAN single point, 22 runs (spin-polarised): from 8 s (12 atoms, 288 k-points, light settings) to 49 s (24 atoms, 150 k-points, light settings) on 16 vCPUs (AMD EPYC), summing to 9.8 min.", "r²SCAN relaxation, 2 runs (12 atoms): 15 s (288 k-points, 6 steps) and 50 s (432 k-points, spin-polarised, 5 steps) on 16 vCPUs (AMD EPYC).", "r²SCAN single point with band energies (12 atoms, 432 k-points, bands at 193 k-points, spin-polarised): 43 s on 16 vCPUs (AMD EPYC).", "Together these used 3.2 vCPU-hours."]}}